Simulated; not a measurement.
{"formula": "AgGa2AsSe2", "space_group": "I-4m2", "property": "point defect", "of": {"defect": "Se vacancy"}, "method": {"name": "r²SCAN+rVV10 supercell at one k-point, searched from several starting structures in PBEsol, corrected for its size, and set against HSE06's band edges", "program": "VASP 6.6.1, with our DFT code for the band edges and the permittivity, and pydefect 0.10.1 for the correction", "known_error": "Seven anion vacancies' levels were 0.6 eV from measured ones on average; formation energies were 0.5 eV off for Schottky and Frenkel pairs, nearly all in halides, and a like calculation of neutral oxygen vacancies was 0.8 eV off."}, "notes": ["Only the nearest neighbours are listed, so longer bonds may be left out.", "The remaining notes are on the crystal's structure and ground state.", "r²SCAN+rVV10 puts Cu's and Ag's filled d levels too high, so such a compound's gap is typically 0.6 to 1.1 eV too narrow, and can close."], "caution": "Some of these results are doubtful; see the notes after them.", "structure": {"cell": {"a": 3.963, "c": 18.236}, "sites": [["Ag", "2a", 0, 0, 0], ["Ga", "4e", 0, 0, 0.3273], ["As", "2c", 0, 0.5, 0.25], ["Se", "4f", 0, 0.5, 0.5946]], "relaxed_in": "r²SCAN+rVV10", "starting_structure": "a calculated one, made by putting other elements into a structure from the Materials Project or the Crystallography Open Database and relaxing it with the learned potential PET-OMat"}, "values": {"host_band_gap_eV": 0.92, "stable_charges": [0, -1], "transition_levels": [{"charges": "0/-1", "above_valence_band_eV": 0.64, "below_conduction_band_eV": 0.28}], "formation_energy_with_fermi_level_at_valence_band_top_eV": {"+2": 2.18, "+1": 2.39, "0": 1.68, "-1": 2.31, "-2": 3.33}, "formation_energy_with_fermi_level_in_mid_gap_eV": 1.68, "growth_for_these_energies": {"favours_the_defect": "most", "chemical_potentials_from_elements_at_0_K_eV": {"Se": -0.65}, "in_equilibrium_with": ["the phases into which the crystal would decompose, in its place", "elemental Ag", "solid AgGaSe₂ from the Materials Project", "solid Ga₂Se₃ from the Materials Project"]}, "opposite_growth": {"chemical_potentials_from_elements_at_0_K_eV": {"Se": -0.57}, "in_equilibrium_with": ["the phases into which the crystal would decompose, in its place", "elemental As", "solid GaAs from the Materials Project", "solid Ga₂Se₃ from the Materials Project"], "adds_to_formation_energy_eV": 0.08}, "unpaired_electrons": {"0": 0, "-1": 1}, "capture_of_a_carrier": {"charge_before": -1, "captures": "hole", "zero_phonon_line_eV": 0.63, "relaxation_energy_eV": 0.2, "mean_phonon_energy_meV": 20, "huang_rhys_factor": 9.8, "classical_barrier_to_nonradiative_capture_eV": 0.24, "emission_peak_if_radiative_eV": 0.44, "emission_width_at_300_K_eV": 0.24}}, "ground_state": {"method": "r²SCAN+rVV10", "program": "our DFT code", "energy_above_hull_meV_per_atom": 24, "magnetic_order": "none"}, "notes_on_the_results": {"notes": ["Charges from +2 to −2 were calculated, in a supercell of 54 atoms whose images lie 11.9 Å apart. There, at one mean-value k-point, away from Γ, VASP relaxed 19 defect structures with PBEsol, and then, with r²SCAN+rVV10, the best at each charge that the defect held. A relaxation stops, often at its first step in the second functional, once it is predicted to gain under 4 meV more in the first or 8 meV in the second, and that gain is counted. One that runs out of steps may have up to 50 meV left. The size correction (after Kumagai and Oba) uses a static permittivity of 9.8 to 11.4 by axis, from our DFT code's perturbation theory with r²SCAN. That functional gives this crystal a direct gap of only 0.40 eV, so the permittivity is a rough one, from a coarse k-mesh that avoids the points of high symmetry.", "Aligned by the mean electrostatic potential, HSE06's valence-band top lies 0.29 eV below r²SCAN+rVV10's, and its conduction-band bottom 0.28 eV above r²SCAN+rVV10's, whose gap is 0.34 eV with the supercell's settings. Unless it is said below, a deep level stays put while those edges move, so its depth changes by that edge's shift.", "No positive state was found to be stable in the gap (though the crossing (+2/0) lies only 0.25 eV inside the valence band).", "At a charge of 0, one Ag atom nearby moves 2.0 Å towards the site, and then has 1 Se at 2.60 Å, 1 Ag at 2.64 Å and 2 Ga at 2.66 to 2.69 Å, while one other Ag atom moves 1.7 Å towards the site. At a charge of −1, with one unpaired electron and 46% of the atoms' spin on two Ga and one Ag, one Ag atom nearby moves 1.7 Å towards the site, and then has 1 Se at 2.59 Å, 1 Ag at 2.62 Å and 2 Ga at 2.65 to 2.70 Å, while one other Ag atom moves 1.7 Å towards the site.", "At a charge of +2 it or the atoms near it can rearrange, but the best such structure that was found misses being stable by 0.50 eV where it comes nearest: one Ag atom nearby moves 1.0 Å away from the site, and then has 3 Se at 2.52 to 2.57 Å and 1 Ag at 3.01 Å.", "These energies put the crystal 24 meV per atom above its competing phases of other formulas, which is within the functional's error, so it is taken as level with them, which narrows the chemical potentials' range or fixes them.", "At a charge of −1 the defect can capture a hole from the valence-band top, which frees 0.63 eV. The atoms then move, by 4.8 amu^½ Å in mass-weighted distance, and give 0.20 eV to phonons, so the emission peaks at 0.44 eV. Of that relaxation, 0.04 eV is the correction for the cell's size, mostly for the ions' polarisation beyond it. The motion and its forces are only those within the cell. By the forces that set off that motion, the phonons' mean energy is 20 meV, and so the Huang–Rhys factor is 9.8. That makes the band 0.15 eV wide at half its height in the cold, and 0.24 eV at 300 K. The two states' parabolas cross 0.24 eV up, which is the classical barrier to capture without light. Any error in HSE06's gap passes into these energies. Stiff modes rule the phonons' mean energy, so the Huang–Rhys factor is a lower bound. In our tests in GaN, this method's emission peaks were 0.15 to 0.9 eV too low."]}, "run_times": {"this_property": ["Our DFT code, r²SCAN single point, 2 runs (6 atoms): 11 s (256 k-points) and 16 s (64 k-points) on 4 vCPUs.", "Our DFT code, r²SCAN single point with band energies, 4 runs (6 atoms): from 9 s (243 k-points, bands at 3 k-points) to 15 s (243 k-points, bands at 87 k-points) on 4 vCPUs, summing to 43 s.", "Our DFT code, HSE06 single point, 2 runs (6 atoms, 147 k-points): 32 to 40 s each on 16 vCPUs (AMD EPYC).", "Our DFT code, r²SCAN DFPT permittivity and Born charges with their ground state (6 atoms, 64 k-points): 4.3 min on 4 vCPUs (AMD EPYC).", "Our DFT code, r²SCAN DFPT Γ-point phonons with their ground state (6 atoms, 64 k-points): 12 min on 4 vCPUs (AMD EPYC).", "pydefect, finite-size charge corrections, 19 runs: 1 to 5 s each on 4 vCPUs (AMD EPYC), summing to 69 s.", "Its runs, timed or not, include those on the perfect crystal, and any on an element, but not those behind its hull of competing phases."]}}